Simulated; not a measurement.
{"formula": "Sr3Co(CN)3", "space_group": "P6_3/m", "property": "band gap", "method": {"name": "HSE06, without phonons or spin–orbit coupling, but for the values that name the coupling", "program": "dft", "known_error": "In our tests on eight compounds of Cr, Fe, Co or Ni without moments, HSE06's gap was always wider than the measured one, by 0.5 to 2.3 eV, about as much as it lay above plain r²SCAN's."}, "notes": ["If this gap lies between the filled and the empty d levels of Co, HSE06 may overstate it, since in pyrite it sets such levels over 1 eV farther apart than GW does (Zhang and Jiang, 2021, Front. Chem. 9, 747972)."], "structure": {"cell": {"a": 8.68, "c": 5.389}, "sites": [["Sr", "6h", 0.372, 0.0656, 0.25], ["Co", "2c", "1/3", "2/3", 0.25], ["C", "6h", 0.1492, 0.6957, 0.25], ["N", "6h", 0.0236, 0.7248, 0.25]], "relaxed_in": "r²SCAN", "starting_structure": "a calculated one from the Materials Project"}, "values": {"band_gap_eV": 1.69, "gap_type": "indirect", "valence_top_at": "H", "conduction_bottom_at": "Γ", "least_direct_gap_eV": 2.02, "least_direct_gap_at": "Γ", "band_gap_with_spin_orbit_eV": 1.69}, "ground_state": {"method": "r²SCAN", "program": "dft", "energy_above_hull_meV_per_atom": 0, "band_gap_eV": 1.24, "magnetic_order": "none"}, "notes_on_the_results": {"notes": ["Spin–orbit coupling doesn't change the gap in r²SCAN on this structure, and so is taken not to change HSE06's."]}, "run_times": {"this_property": ["HSE06 single point with band energies (20 atoms, 45 k-points, bands at 1 k-point): 2.6 min on 16 vCPUs (AMD EPYC).", "r²SCAN+SOC single point with band energies (20 atoms, 45 k-points, with a search for the band edges): 6.6 min on 16 vCPUs (AMD EPYC).", "Together these used 2.5 vCPU-hours.", "Of these, the runs added for a study of the band edges with spin–orbit coupling used 1.8 vCPU-hours."]}}